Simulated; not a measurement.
{"formula": "Mg2CuZn3", "space_group": "R-3m", "property": "relaxed structure and formation energy", "method": {"name": "r²SCAN", "program": "dft", "known_error": "On alloys and other crystals with few anions or none in our tests, it missed measured formation enthalpies by 0.05 eV per atom and volumes by 1.5% on average. Its competing phases and elements may have used any of our builds. Put on one zero, their energies agreed within 0.13 meV per atom in nine of ten, but about one magnetic run in fifty ended in another state."}, "notes": ["A learned potential took the relaxation's first steps, and DFT finished it. No distortion of lower symmetry was looked for, except any that an order of spins or orbitals brings, so the crystal may be unstable against one.", "The hull is built from a list of measured and predicted phases of these elements, in the same method. Most of those were relaxed by a learned potential and then loosely by DFT, which in a few left the potential's cell as it was.", "In our tests the cohesive energies of 22 transition metals missed by 0.4 eV per atom on average, and a compound carries its elements' errors in proportion.", "The states at the Fermi level are averaged over about 0.1 eV.", "The formation energy is relative to hcp Mg, fcc Cu and hcp Zn.", "Our list of phases has no other structure of this formula, so none was compared."], "structure": {"cell": {"a": 5.074, "c": 12.408}, "sites": [["Mg", "6c", 0, 0, 0.3735], ["Cu", "3a", 0, 0, 0], ["Zn", "9d", 0.5, 0, 0.5]], "relaxed_in": "r²SCAN", "before_relaxation": {"source": "a calculated one from the Alexandria database", "space_group": "R-3m", "cell": {"a": 5.14, "c": 12.58}, "sites": [["Mg", "6c", 0, 0, 0.3734], ["Cu", "3a", 0, 0, 0], ["Zn", "9d", 0.5, 0, 0.5]]}}, "values": {"formation_energy_eV_per_atom": -0.198, "energy_above_hull_meV_per_atom": 0, "cohesive_energy_eV_per_atom": 2.15, "band_gap_eV": 0.0, "states_at_fermi_level_per_eV_per_atom": 0.22, "unenhanced_sommerfeld_coefficient_mJ_per_K2_per_mol_of_atoms": 0.52, "density_g_per_cm3": 5.55, "volume_Å3_per_atom": 15.37, "magnetic_order": "none", "dimensions_of_bonding": 3, "is_polar": false, "nearest_neighbours_Å": {"Cu–Zn": 2.53, "Mg–Zn": 2.95}, "neighbours": {"Mg": "9 Zn (3 at 2.95 and 6 at 2.98 Å), 3 Cu at 2.97 Å and 4 Mg (3 at 3.09 and 1 at 3.14 Å)", "Cu": "6 Zn at 2.53 Å and 6 Mg at 2.97 Å [icosahedron]", "Zn": "2 Cu at 2.53 Å, 4 Zn at 2.54 Å and 6 Mg (2 at 2.95 and 4 at 2.98 Å) [icosahedron]"}, "lowest_mixture_of_other_formulas": [{"formula": "MgZn2", "space_group": "P6_3/mmc", "share_of_atoms": 0.5, "formation_energy_eV_per_atom": -0.165, "structure_is_from": "the Materials Project"}, {"formula": "MgCuZn", "space_group": "Imma", "share_of_atoms": 0.5, "formation_energy_eV_per_atom": -0.208, "structure_is_from": "the Materials Project"}], "energy_above_that_mixture_meV_per_atom": -12}, "notes_on_the_results": {"notes": ["The relaxed crystal is itself among the listed phases, one from Alexandria.", "No lower state came from starting with parallel spins."]}, "run_times": {"relaxation_and_ground_state": ["The learned potential PET-MAD, first guess at the structure, which DFT may not use (6 atoms): 12 s on 4 vCPUs (AMD EPYC).", "r²SCAN single point, 5 runs (6 atoms): from 4 s (7×7×7 k-mesh, light settings) to 9 s (7×7×7 k-mesh, spin-polarised, light settings) on 4 vCPUs (AMD EPYC), summing to 35 s.", "r²SCAN relaxation (6 atoms, 432 k-points, 5 steps): 12 s on 4 vCPUs (AMD EPYC).", "r²SCAN relaxation (6 atoms, 1,024 k-points, 4 steps): 10 s on 16 vCPUs (AMD EPYC).", "r²SCAN single point with band energies (6 atoms, 8×8×8 k-mesh, bands at 247 k-points): 14 s on 4 vCPUs (AMD EPYC).", "Together these used 7.5 vCPU-minutes."]}}